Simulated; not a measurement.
{"material": "BiGa₀.₇₅Lu₀.₂₅O₃/NaTa₀.₇₅Sb₀.₂₅O₃ on BiGa₀.₇₅Lu₀.₂₅O₃(001)", "family": "junctions of perovskite oxides", "design": {"substrate": "BiGa0.75Lu0.25O3", "face": "001", "first": "BiGa0.75Lu0.25O3", "second": "NaTa0.75Sb0.25O3"}, "junction": "BiGa₀.₇₅Lu₀.₂₅O₃/NaTa₀.₇₅Sb₀.₂₅O₃ on BiGa₀.₇₅Lu₀.₂₅O₃(001)", "structure": "perovskite", "substrate": "BiGa₀.₇₅Lu₀.₂₅O₃", "face": "(001)", "method": {"program": "dft", "version": "0.2.0 for most permittivities and relaxations of superlattices", "settings": "PAW at 520 eV. Each layer is relaxed in r²SCAN as a strained bulk crystal. Its band edges are those of a dielectric-dependent hybrid, which is PBE0 with its share of exact exchange set once to the inverse of the layer's electronic permittivity in r²SCAN. r²SCAN adds the shifts from a finer k-mesh and from spin–orbit coupling. The potentials at the atoms of an r²SCAN superlattice line up the two layers, whose middles are held while the interfaces relax, and the barriers are the mean of its two interfaces'."}, "check_against_measurements": {"summary": "The barrier for holes was compared with five measured junctions (Schafranek et al., 2011; Treske et al., 2015; Baniecki et al., 2017; Kim et al., 2019; Hoffmann et al., 2026), which are too few for a verdict. Two of the five are photoemission values that their authors think 0.3 and 0.4 eV too small, and two more junctions were left out since laboratories disagree. Its mean error was 0.58 eV in a value, more than the measured values' mean size of 0.34 eV, and 0.43 eV in a change between two junctions, which beats predicting no change (0.73 eV) only through one of the five. Two barriers calculated as 1.1 eV were measured as 0.16 and 0.30 eV, and one calculated as −0.54 eV as 0.15 eV. HSE06, which hadn't been chosen beforehand, did better on the same five, with 0.37 eV in a value and 0.16 eV in a change. The barrier for electrons did worse than predicting no change, with a mean error of 1.2 eV on six junctions, whose values were derived from valence offsets and gaps, or from tunnelling fits that their authors call underestimates (Kim et al., 2017 and 2019; Cho et al., 2021). Alloys and the gaps are unchecked.", "properties": {"barrier for holes": {"bar": "missed, with too few cases, an error in a change of 0.43 eV, against a bar of 0.35 and 0.73 for predicting no change, and an error in a value of 0.58 eV, against a bar of 0.17", "least_change_taken_as_resolved": "0.75 eV"}}, "failed": {"barrier for electrons": "an error in a change of 0.83 eV, against a bar of 0.13 and 0.27 for predicting no change"}}, "warnings": "An alloy is one small ordered cell, the interfaces are undoped, and the atoms don't vibrate. Whether a layer could be grown, or would relax its strain, separate or take another structure, is untested. Each bulk layer keeps a centre of inversion, so a ferroelectric is calculated unpolarised. The superlattice's free planes can polarise. In five junctions with a titanate, barring their moves in the plane changed the r²SCAN line-up by up to 0.05 eV. Relaxed in the DFT code's r²SCAN, eleven alloys' lattice constants lay from 0.1% below to 0.8% above the interpolated ones, so an alloy's strains can be out by that much. Two B cations in equal amounts are in rock-salt order, whose gap may be far from a random alloy's. The layers share an AO plane at one interface and a BO₂ plane at the other, and the barriers are the mean of the two. Those planes leave no charge even where the cations' valences differ, so any electron gas is left out.", "definitions": "The barrier for electrons is the second layer's conduction edge less the first's, and that for holes is the first's valence edge less the second's. Of the four methods, the last is the result, and the only one that the check against measurements speaks of. The substrate only sets the lattice in the plane. Strain is positive under tension, against a lattice that in an alloy is interpolated linearly between calculated ones.", "barriers_from_the_first_layer_into_the_second_eV": {"r²SCAN": {"electrons": -0.784, "holes": 0.628}, "HSE06": {"electrons": -0.623, "holes": 0.789}, "dielectric-dependent hybrid": {"electrons": -0.469, "holes": 1.086}, "that hybrid with spin–orbit coupling": {"electrons": 0.121, "holes": 1.068}}, "calculated_alignment": "straddling (type I)", "layers": [{"material": "BiGa₀.₇₅Lu₀.₂₅O₃", "is_an_ordered_model_of_an_alloy": true, "strains_along_the_cell_vectors_in_the_plane_percent": [0.0, 0.0], "principal_strains_in_the_plane_percent": [-0.0, -0.0], "strain_along_the_growth_percent": 0.3, "mean_bonds_A": {"Ga–O": 2.014, "Lu–O": 2.18}, "mean_B_O_B_angles_degrees": {"in the plane": 148.0, "across the plane": 148.3}, "electronic_permittivity_r2scan": 6.06, "share_of_exact_exchange": 0.165, "orbitals_of_the_edges_r2scan": {"valence": {"O 2p": 0.811, "Lu 4f": 0.021, "Bi 6s": 0.148, "Bi 6p": 0.005}, "conduction": {"O 2s": 0.129, "O 2p": 0.187, "Lu 6s": 0.009, "Lu 5d": 0.038, "Bi 6p": 0.628}}, "gap_eV": {"r²SCAN": 3.121, "HSE06": 3.772, "dielectric-dependent hybrid": 3.869, "that hybrid with spin–orbit coupling": 3.264}, "structure_before_relaxing_A": {"symbols": ["O", "O", "O", "O", "O", "O", "O", "O", "O", "O", "O", "O", "Ga", "Ga", "Ga", "Lu", "Bi", "Bi", "Bi", "Bi"], "cell": [[5.585, 0.0, 0.0], [0.0, 5.585, 0.0], [0.0, 0.0, 7.898]], "positions": [[1.256625, 1.535875, -0.19746], [4.049125, 1.256625, 0.19746], [1.535875, 4.328375, -0.19746], [4.328375, 4.049125, 0.19746], [0.279236, 0.0, 1.9745], [2.513264, 2.7925, 1.9745], [1.256625, 1.535875, 4.14646], [4.049125, 1.256625, 3.75154], [1.535875, 4.328375, 4.14646], [4.328375, 4.049125, 3.75154], [-0.279236, 0.0, 5.9235], [3.071736, 2.7925, 5.9235], [0.0, 0.0, 0.0], [2.7925, 2.7925, 0.0], [0.0, 0.0, 3.949], [2.7925, 2.7925, 3.949], [2.7925, 0.0, 1.9745], [0.0, 2.7925, 1.9745], [2.7925, 0.0, 5.9235], [0.0, 2.7925, 5.9235]]}, "structure_after_relaxing_A": {"symbols": ["O", "O", "O", "O", "O", "O", "O", "O", "O", "O", "O", "O", "Ga", "Ga", "Ga", "Lu", "Bi", "Bi", "Bi", "Bi"], "cell": [[5.585, 0.0, 0.0], [0.0, 5.585, 0.0], [0.037074, -0.012055, 7.922031]], "positions": [[1.202087, 1.573982, 7.488408], [3.89956, 1.132004, 0.352568], [1.722514, 4.44094, 7.569464], [4.419988, 3.998962, 0.433623], [0.558157, 0.174035, 1.911869], [2.263702, 2.874377, 1.853348], [0.956009, 1.669983, 4.235043], [4.003653, 1.025476, 3.488555], [1.618422, 4.547468, 4.433477], [4.666065, 3.902961, 3.686988], [5.063917, -0.18609, 6.010162], [3.358372, 2.698567, 6.068683], [-0.0, -0.0, -0.0], [2.7925, 2.7925, -0.0], [0.018537, -0.006028, 3.961016], [2.811037, 2.786472, 3.961016], [2.896436, -0.200522, 1.847841], [0.015317, 2.485442, 2.003131], [2.725639, 0.188466, 6.074191], [0.021757, 3.087503, 5.9189]]}}, {"material": "NaTa₀.₇₅Sb₀.₂₅O₃", "is_an_ordered_model_of_an_alloy": true, "strains_along_the_cell_vectors_in_the_plane_percent": [2.03, 2.03], "principal_strains_in_the_plane_percent": [2.03, 2.03], "strain_along_the_growth_percent": -0.45, "mean_bonds_A": {"Ta–O": 1.989, "Sb–O": 1.99}, "mean_B_O_B_angles_degrees": {"in the plane": 162.0, "across the plane": 156.3}, "electronic_permittivity_r2scan": 4.4, "share_of_exact_exchange": 0.227, "orbitals_of_the_edges_r2scan": {"valence": {"O 2p": 0.997}, "conduction": {"O 2p": 0.011, "Ta 5d": 0.979, "Sb 5s": 0.007}}, "gap_eV": {"r²SCAN": 2.965, "HSE06": 3.938, "dielectric-dependent hybrid": 4.486, "that hybrid with spin–orbit coupling": 4.454}, "structure_before_relaxing_A": {"symbols": ["O", "O", "O", "O", "O", "O", "O", "O", "O", "O", "O", "O", "Ta", "Ta", "Ta", "Sb", "Na", "Na", "Na", "Na"], "cell": [[5.585, 0.0, 0.0], [0.0, 5.585, 0.0], [0.0, 0.0, 7.649308]], "positions": [[1.256625, 1.535875, -0.191218], [4.049125, 1.256625, 0.191218], [1.535875, 4.328375, -0.191218], [4.328375, 4.049125, 0.191218], [0.279271, 0.0, 1.912327], [2.513229, 2.7925, 1.912327], [1.256625, 1.535875, 4.015872], [4.049125, 1.256625, 3.633436], [1.535875, 4.328375, 4.015872], [4.328375, 4.049125, 3.633436], [-0.279271, 0.0, 5.736981], [3.071771, 2.7925, 5.736981], [0.0, 0.0, 0.0], [2.7925, 2.7925, 0.0], [0.0, 0.0, 3.824654], [2.7925, 2.7925, 3.824654], [2.7925, 0.0, 1.912327], [0.0, 2.7925, 1.912327], [2.7925, 0.0, 5.736981], [0.0, 2.7925, 5.736981]]}, "structure_after_relaxing_A": {"symbols": ["O", "O", "O", "O", "O", "O", "O", "O", "O", "O", "O", "O", "Ta", "Ta", "Ta", "Sb", "Na", "Na", "Na", "Na"], "cell": [[5.585, 0.0, 0.0], [0.0, 5.585, 0.0], [-0.000545, 0.001537, 7.707544]], "positions": [[1.301503, 1.492359, 7.439115], [4.094265, 1.304482, 0.273399], [1.490191, 4.282055, 7.434144], [4.282952, 4.094179, 0.268429], [0.391214, 0.035279, 1.927551], [2.378615, 2.838986, 1.931478], [1.295948, 1.495589, 4.146038], [4.08953, 1.299536, 3.5583], [1.494925, 4.287001, 4.149244], [4.288507, 4.090948, 3.561505], [5.193242, -0.033742, 5.779992], [3.205841, 2.747551, 5.776066], [-0.0, -0.0, -0.0], [2.7925, 2.7925, -0.0], [-0.000272, 0.000769, 3.853772], [2.792228, 2.793269, 3.853772], [2.830627, -0.078005, 1.925276], [-0.041071, 2.716869, 1.924955], [2.753829, 0.079542, 5.782268], [0.040526, 2.869668, 5.782589]]}}], "superlattice": {"thicknesses_A": {"BiGa₀.₇₅Lu₀.₂₅O₃": 21.8, "NaTa₀.₇₅Sb₀.₂₅O₃": 25.0}, "atoms_held": [1, 3, 6, 8, 11, 14, 17, 20, 23, 26, 29, 31, 34, 36, 39, 42, 45, 48, 51, 53, 56, 59, 63, 66, 70, 73, 76, 79, 82, 85, 89, 92, 95, 98, 102, 105, 108, 111, 115, 118], "structure_before_relaxing_A": {"symbols": ["O", "O", "O", "O", "O", "O", "O", "O", "O", "O", "O", "O", "O", "O", "O", "O", "O", "O", "O", "O", "O", "O", "O", "O", "O", "O", "O", "O", "O", "O", "O", "O", "O", "Ga", "Ga", "Ga", "Ga", "Ga", "Ga", "Ga", "Ga", "Lu", "Lu", "Lu", "Bi", "Bi", "Bi", "Bi", "Bi", "Bi", "Bi", "Bi", "Bi", "Bi", "Bi", "O", "O", "O", "O", "O", "O", "O", "O", "O", "O", "O", "O", "O", "O", "O", "O", "O", "O", "O", "O", "O", "O", "O", "O", "O", "O", "O", "O", "O", "O", "O", "O", "O", "O", "O", "O", "O", "O", "O", "Ta", "Ta", "Ta", "Ta", "Ta", "Ta", "Ta", "Ta", "Ta", "Ta", "Sb", "Sb", "Sb", "Na", "Na", "Na", "Na", "Na", "Na", "Na", "Na", "Na", "Na", "Na", "Na", "Na"], "cell": [[5.585, 0.0, 0.0], [0.0, 5.585, 0.0], [0.100182, -0.028156, 46.835103]], "positions": [[1.265195, 1.557881, 46.40148], [1.202087, 1.573982, 7.488408], [1.239161, 1.561927, 15.410439], [3.936634, 1.119949, 8.274599], [3.973708, 1.107894, 16.19663], [1.785622, 4.424839, 46.482536], [1.722514, 4.44094, 7.569464], [1.759588, 4.428885, 15.491495], [4.457062, 3.986907, 8.355654], [4.494136, 3.974852, 16.277685], [0.558157, 0.174035, 1.911869], [0.595231, 0.16198, 9.8339], [0.632305, 0.149925, 17.755931], [2.263702, 2.874377, 1.853348], [2.300776, 2.862322, 9.775379], [2.33785, 2.850267, 17.69741], [0.956009, 1.669983, 4.235043], [0.993083, 1.657928, 12.157074], [1.030157, 1.645873, 20.079105], [4.003653, 1.025476, 3.488555], [4.040727, 1.013421, 11.410586], [4.077801, 1.001366, 19.332617], [1.618422, 4.547468, 4.433477], [1.655496, 4.535413, 12.355508], [1.69257, 4.523358, 20.277539], [4.666065, 3.902961, 3.686988], [4.703139, 3.890906, 11.609019], [4.740213, 3.878851, 19.53105], [5.063917, 5.39891, 6.010162], [5.100991, 5.386855, 13.932193], [3.358372, 2.698567, 6.068683], [3.395446, 2.686512, 13.990714], [3.43252, 2.674457, 21.912745], [-0.0, 0.0, -0.0], [0.037074, 5.572945, 7.922031], [0.074148, 5.56089, 15.844062], [2.829574, 2.780445, 7.922031], [2.866648, 2.76839, 15.844062], [0.018537, 5.578972, 3.961016], [0.055611, 5.566917, 11.883047], [0.092685, 5.554862, 19.805078], [2.811037, 2.786472, 3.961016], [2.848111, 2.774417, 11.883047], [2.885185, 2.762362, 19.805078], [2.896436, 5.384478, 1.847841], [2.93351, 5.372423, 9.769872], [2.970584, 5.360368, 17.691903], [0.015317, 2.485442, 2.003131], [0.052391, 2.473387, 9.925162], [0.089465, 2.461332, 17.847193], [2.725639, 0.188466, 6.074191], [2.762713, 0.176411, 13.996222], [0.021757, 3.087503, 5.9189], [0.058831, 3.075448, 13.840931], [0.095905, 3.063393, 21.762962], [1.403865, 1.458055, 23.444042], [1.40332, 1.459592, 31.151586], [1.402775, 1.461129, 38.85913], [4.196082, 1.271715, 23.98587], [4.195537, 1.273252, 31.693414], [4.194992, 1.274789, 39.400958], [4.094265, 1.304482, 0.273399], [1.592553, 4.247751, 23.439071], [1.592008, 4.249288, 31.146615], [1.591463, 4.250825, 38.854159], [4.384769, 4.061412, 23.9809], [4.384224, 4.062949, 31.688444], [4.383679, 4.064486, 39.395988], [4.282952, 4.094179, 0.268429], [0.493031, 0.002512, 25.640022], [0.492486, 0.004049, 33.347566], [0.491941, 0.005586, 41.05511], [2.480432, 2.806219, 25.643949], [2.479887, 2.807756, 33.351493], [2.479342, 2.809293, 41.059037], [1.397765, 1.462822, 27.858509], [1.39722, 1.464359, 35.566053], [1.396675, 1.465896, 43.273597], [4.191347, 1.266769, 27.270771], [4.190802, 1.268306, 34.978315], [4.190257, 1.269843, 42.685859], [1.596742, 4.254234, 27.861715], [1.596197, 4.255771, 35.569259], [1.595652, 4.257308, 43.276803], [4.390324, 4.058181, 27.273976], [4.389779, 4.059718, 34.98152], [4.389234, 4.061255, 42.689064], [5.295604, 5.516954, 21.784919], [5.295059, 5.518491, 29.492463], [5.294514, 5.520028, 37.200007], [5.293969, 5.521565, 44.907551], [3.307658, 2.714784, 29.488537], [3.307113, 2.716321, 37.196081], [3.306568, 2.717858, 44.903625], [0.101817, 5.552233, 23.712471], [0.101272, 5.55377, 31.420015], [0.100727, 5.555307, 39.127559], [2.894317, 2.759733, 23.712471], [2.893772, 2.76127, 31.420015], [2.893227, 2.762807, 39.127559], [2.7925, 2.7925, 0.0], [0.101545, 5.553002, 27.566243], [0.101, 5.554539, 35.273787], [0.100455, 5.556076, 42.981331], [2.894045, 2.760502, 27.566243], [2.8935, 2.762039, 35.273787], [2.892955, 2.763576, 42.981331], [2.932444, 5.474228, 25.637747], [2.931899, 5.475765, 33.345291], [2.931354, 5.477302, 41.052835], [0.060746, 2.684102, 25.637426], [5.645201, 2.685639, 33.34497], [5.644656, 2.687176, 41.052514], [2.856191, 0.045238, 21.787195], [2.855646, 0.046775, 29.494739], [2.855101, 0.048312, 37.202283], [2.854556, 0.049849, 44.909827], [0.142343, 2.836901, 29.49506], [0.141798, 2.838438, 37.202604], [0.141253, 2.839975, 44.910148]]}, "structure_after_relaxing_A": {"symbols": ["O", "O", "O", "O", "O", "O", "O", "O", "O", "O", "O", "O", "O", "O", "O", "O", "O", "O", "O", "O", "O", "O", "O", "O", "O", "O", "O", "O", "O", "O", "O", "O", "O", "Ga", "Ga", "Ga", "Ga", "Ga", "Ga", "Ga", "Ga", "Lu", "Lu", "Lu", "Bi", "Bi", "Bi", "Bi", "Bi", "Bi", "Bi", "Bi", "Bi", "Bi", "Bi", "O", "O", "O", "O", "O", "O", "O", "O", "O", "O", "O", "O", "O", "O", "O", "O", "O", "O", "O", "O", "O", "O", "O", "O", "O", "O", "O", "O", "O", "O", "O", "O", "O", "O", "O", "O", "O", "O", "O", "Ta", "Ta", "Ta", "Ta", "Ta", "Ta", "Ta", "Ta", "Ta", "Ta", "Sb", "Sb", "Sb", "Na", "Na", "Na", "Na", "Na", "Na", "Na", "Na", "Na", "Na", "Na", "Na", "Na"], "cell": [[5.585, 0.0, 0.0], [0.0, 5.585, 0.0], [0.100182, -0.028156, 46.835103]], "positions": [[1.264567, 1.671314, 46.538679], [1.202087, 1.573982, 7.488408], [1.215413, 1.576072, 15.413014], [3.936634, 1.119949, 8.274599], [3.956121, 1.100282, 16.165286], [1.795882, 4.46247, 46.568448], [1.722514, 4.44094, 7.569464], [1.734104, 4.419987, 15.466466], [4.457062, 3.986907, 8.355654], [4.455365, 4.008726, 16.26607], [0.519407, 0.195964, 1.873288], [0.595231, 0.16198, 9.8339], [0.624739, 0.16375, 17.71888], [2.305032, 2.904221, 1.867957], [2.300776, 2.862322, 9.775379], [2.361715, 2.825493, 17.677887], [0.946845, 1.675414, 4.199511], [0.993083, 1.657928, 12.157074], [1.023204, 1.67534, 19.946824], [4.037891, 1.086012, 3.436617], [4.040727, 1.013421, 11.410586], [4.106399, 1.006561, 19.26282], [1.598952, 4.562503, 4.443752], [1.655496, 4.535413, 12.355508], [1.610527, 4.446115, 20.284247], [4.639799, 3.928683, 3.725761], [4.703139, 3.890906, 11.609019], [4.725327, 3.900162, 19.582606], [5.059578, 5.406414, 6.016484], [5.100991, 5.386855, 13.932193], [3.348631, 2.701992, 6.07219], [3.395446, 2.686512, 13.990714], [3.312417, 2.582277, 21.899055], [0.037399, -0.05528, -0.082695], [0.037074, 5.572945, 7.922031], [0.072248, 5.551681, 15.820768], [2.829574, 2.780445, 7.922031], [2.877157, 2.780265, 15.836966], [0.005149, 5.581588, 3.962552], [0.055611, 5.566917, 11.883047], [0.11002, 5.590601, 19.781686], [2.793126, 2.815314, 3.970981], [2.848111, 2.774417, 11.883047], [2.913117, 2.740055, 19.794586], [2.888224, 5.422057, 1.77004], [2.93351, 5.372423, 9.769872], [3.00909, 5.36728, 17.674179], [-0.033102, 2.413936, 2.024801], [0.052391, 2.473387, 9.925162], [0.152544, 2.411692, 17.812244], [2.706747, 0.199509, 6.092094], [2.762713, 0.176411, 13.996222], [-0.003096, 3.113178, 5.902896], [0.058831, 3.075448, 13.840931], [0.189201, 3.193673, 21.513533], [1.422284, 1.421341, 23.484991], [1.40332, 1.459592, 31.151586], [1.403989, 1.456139, 38.853182], [4.221677, 1.289574, 24.117292], [4.195537, 1.273252, 31.693414], [4.194906, 1.273206, 39.400476], [3.945115, 1.264482, 0.370714], [1.567257, 4.210458, 23.423178], [1.592008, 4.249288, 31.146615], [1.591309, 4.245075, 38.848103], [4.35388, 4.075993, 24.048709], [4.384224, 4.062949, 31.688444], [4.379402, 4.060227, 39.394547], [4.316639, 4.074845, 0.394183], [0.517338, -0.105812, 25.661761], [0.492486, 0.004049, 33.347566], [0.491893, -0.004201, 41.059841], [2.436697, 2.739246, 25.692886], [2.479887, 2.807756, 33.351493], [2.462761, 2.800279, 41.039555], [1.568963, 1.282648, 27.881094], [1.39722, 1.464359, 35.566053], [1.41643, 1.450244, 43.269438], [4.364457, 1.433524, 27.276577], [4.190802, 1.268306, 34.978315], [4.191699, 1.250667, 42.68005], [1.42076, 4.079187, 27.90714], [1.596197, 4.255771, 35.569259], [1.612736, 4.232437, 43.274867], [4.210975, 4.226138, 27.289123], [4.389779, 4.059718, 34.98152], [4.399693, 4.035797, 42.67634], [5.218382, 5.444199, 21.837352], [5.27976, 5.551332, 29.500062], [5.294514, 5.520028, 37.200007], [5.30633, 5.491498, 44.909661], [3.32274, 2.742153, 29.498156], [3.307113, 2.716321, 37.196081], [3.342882, 2.692314, 44.860852], [0.075759, 5.684349, 23.750457], [0.101272, 5.55377, 31.420015], [0.11052, 5.549254, 39.143703], [2.919953, 2.847332, 23.774795], [2.893772, 2.76127, 31.420015], [2.899681, 2.756411, 39.112449], [2.690052, 2.816169, -0.136697], [0.101178, 5.558203, 27.582939], [0.101, 5.554539, 35.273787], [0.101049, 5.539097, 43.027794], [2.889069, 2.764245, 27.59202], [2.8935, 2.762039, 35.273787], [2.895833, 2.74873, 42.93225], [2.911389, 5.625132, 25.731437], [2.931899, 5.475765, 33.345291], [2.934026, 5.466916, 41.033157], [0.066386, 2.869832, 25.719863], [5.645201, 2.685639, 33.34497], [5.64745, 2.669857, 41.029024], [2.853036, 0.132343, 21.830667], [2.8597, -0.022237, 29.515103], [2.855101, 0.048312, 37.202283], [2.902802, 0.0611, 44.800572], [0.136132, 2.772706, 29.520073], [0.141798, 2.838438, 37.202604], [0.098945, 2.833889, 44.788802]]}}, "run_times": ["r²SCAN relaxation of a strained layer in the DFT code, 4 runs (20 atoms): 48 to 185 s each on 16 vCPUs (Intel Xeon).", "r²SCAN bands and permittivity of a strained layer in the DFT code, 2 runs (20 atoms): 125 to 193 s each on 16 vCPUs (AMD EPYC, Intel Xeon).", "r²SCAN, HSE06, dielectric-dependent hybrid and spin–orbit levels of a strained layer in the DFT code, 2 runs (20 atoms): 127 to 332 s each on 16 vCPUs (AMD EPYC, Intel Xeon).", "r²SCAN relaxation of the superlattice (120 atoms): 402 s on 16 vCPUs (Intel Xeon)."]}